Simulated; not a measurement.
{"title": "F₂ breaking the last Sn–Si back bond of (*Si)SnF₃, on Si(100)-(2×1), with one F on each dimer atom (after 2 F₂)", "sort": "cleavage of the last back bond", "process": "chemical etching, by neutral molecules or atoms in a vacuum, with no ions, light or solvent", "equation": "(*Si)SnF₃ + F₂(g) → *SiF + SnF₄(g)", "notation": "A star marks an atom that is bound to the rest of the solid, a dot a dangling bond, and (g) one molecule or atom in the gas.", "surface": "Si(100)-(2×1), with one F on each dimer atom. Sn took the place of the reacting Si atom. The surface had already been through (*Si)₂(*SiF)SnF + F₂(g) → (*Si)₂SnF₂ + *SiF₂. Then came (*Si)₂SnF₂ + F₂(g) → (*Si)SnF₃ + *SiF. Each earlier step gave the lowest such product that a search found, whatever its barrier.", "molecules": ["F₂, fluorine"], "series": [{"series": "A molecule breaks one of a surface atom's bonds (the proton's relay: none; the surface: Si(100)-(2×1), with one F on each dimer atom; the site: 1; the bond: to *Si (a back bond); the atom's end groups: F₃; the atom's bonds to the solid: 1; the earlier steps: 2 × F₂; the reacting element: Sn)", "what_changes": "the etchant", "here": "F₂"}, {"series": "A molecule breaks one of a surface atom's bonds (the etchant: F₂; the proton's relay: none; the surface: Si(100)-(2×1), with one F on each dimer atom; the site: 1; the bond: to *Si (a back bond); the atom's end groups: F₃; the atom's bonds to the solid: 1; the earlier steps: 2 × F₂)", "what_changes": "the reacting element", "here": "Sn"}, {"series": "A molecule breaks one of a surface atom's bonds (the etchant: F₂; the proton's relay: none; the surface: Si(100)-(2×1), with one F on each dimer atom; the site: 1; the atom's end groups at first: F; the reacting element: Sn; the kind of bond: one to the solid; the earlier steps' gas: F₂)", "what_changes": "the number of earlier steps on that atom, and where an atom has unlike bonds the one that breaks", "here": "2, (*Si)SnF₃, bond to *Si (a back bond)"}, {"series": "A molecule breaks one of a surface atom's bonds (the etchant: X₂; the proton's relay: none; the surface: Si(100)-(2×1), with one X on each dimer atom; the site: 1; the bond: to *Si (a back bond); the atom's end groups: X₃; the atom's bonds to the solid: 1; the earlier steps: 2 × X₂; the reacting element: Sn)", "what_changes": "the halogen X", "here": "F"}], "method": {"slab": "The slab was cut from the bulk crystal, with 7 atomic layers and an H-capped back. The lowest 2 layers and their H are held. For this record DFT relaxed all but the 32 held atoms of the slab's 84 (SnSi₅₅H₁₆F₁₂), in a periodic cell of 10.87 by 10.87 Å at 90° (1.18 nm²) that is 25 Å high. The cell's sides and the held atoms' places were set beforehand, with our DFT code, another plane-wave PAW code.", "dft": "Plane-wave PAW DFT in VASP 6.6.1, with a cutoff of 500 eV, a 2×2 mesh of k-points shifted from Γ by 0.5 and 0.5 of a step, Gaussian smearing of 0.01 eV and a dipole correction. Each gas is one molecule in a box, at the same cutoff. The PAW datasets are VASP's F_GW_new, H_GW, Si and Sn_d, whose projectors are applied in real space on slabs. Structures were converged on r²SCAN+rVV10's own forces, to 0.03 eV/Å unless a doubt says otherwise, by our optimiser, in which a learned potential only chooses the next point. Each energy is then a single point from a fresh start, with its total moment held at a whole number. Where a closed shell on a slab had orbitals that polarise easily, or a narrow gap, a start with opposed moments was tried too, and a triplet if that won, if the gap was narrow or, in r²SCAN+rVV10, if one atom had filled and empty levels close together. A molecule with a small gap was tried at other total moments. Other methods began from r²SCAN+rVV10's moments, and on a slab kept an open shell's total. The lowest state is given, and that search can miss a lower one. The values in HSE06-D3(BJ), rev-vdW-DF2 and RPBE are such single points on r²SCAN+rVV10's structures, and not those methods' own minima or saddles. RPBE has no dispersion term, so can put a state that dispersion binds, as it does a large adsorbed molecule, far too high. Short launches in RPBE start each run, seed its spins, and print the charges of r²SCAN+rVV10's orbitals, which they then hold still. Their energies and forces, of which VASP can warn, aren't used. HSE06's exact exchange is on VASP's coarser grid (PRECFOCK = Fast), which by an estimate puts about 1% of such cases off by 0.02 to 0.05 eV, or over 10% of a small value.", "search": "Paths were searched with the potential PET-MAD (PET-MAD-S 1.6, learned from r²SCAN without spin), with D3(BJ) added. From 1 choice of reacting atoms it relaxed 80 poses with the bonds half made, tried to climb from 16 of them to saddles, and drove the bonds from 26 other starts, and found 0 paths. A path, or another reaction altogether, may exist. Beside those counts, a second search from 35 new starts, with another learned potential, offered DFT no further path. Paths that begin after some other reaction were refused. The lowest product was also sought by a second search, from new starts. A further try sought open lines along which to lead the etchant to the bond, but none looked promising in PET-MAD, so DFT followed none.", "zero_point_terms": "They are harmonic, from the vibrations of 11 atoms at and around the reacting bonds, with all the others held. DFT's are from central differences of 0.03 Å, which soften the turning of an X–H, so that a free H₂'s or HF's reads up to about 200i cm⁻¹. "}, "known_errors": ["Where 17 saddles from the same search were set against experiments, mostly for small molecules on silicon and metals, r²SCAN+rVV10's energy from the gas was off by 0.38 eV on average (70% of their mean size), and too low in 16. Against seven measured activation energies of eliminations from silanes, halodisilanes and germanes in the gas, r²SCAN+rVV10 with zero-point terms was off by 0.18 eV on average (8%), and missed our mark on the changes between like reactions (0.28 eV off, or about 100% of their mean size). On those molecules ωB97M-V (7%) and CCSD(T) (5%) met our marks. The highest step of one atom's removal didn't predict the measured activation energies of eight whole etches of Si and SiO₂, and missed our mark. Three of those, all by halogens or their atoms, had a stage for which no path to a stable product was found, and the other five were off by 0.8 eV on average (about 80%). These checks, and any counts of repeated searches, are from calculations in our DFT code, another code. The quickest 26 of 28 steps that were searched afresh in both codes had the same sort of outcome, though in one a search found only a part of the path. Their r²SCAN+rVV10 barriers and other energies differed by a mean 0.018 eV (under 2%), and by at most 0.05 eV but for two reaction energies (0.13 and 0.28 eV), whose searches probably found different products. The other 2 weren't compared.", "In a random 44 steps with a whole barrier, a harder search from another seed moved that by a mean 0.04 eV (3%), and lowered no highest saddle by over 0.05 eV, but in two it found only a barrier 0.3 or 0.5 eV (5 or 48%) higher. Of eight with a partial or stray path, it lowered one by 1.05 eV (75% of those barriers' mean). Of 11 with no barrier, it gave a saddle in one. ", "Energies are electronic ones, extrapolated to no smearing, with no zero-point, thermal or entropy terms and no spin–orbit coupling. They hold for this slab and coverage, and the slab's size wasn't varied for this case.", "A surface that earlier steps prepared may not be in its lowest form. ", "The earlier steps leave the group in a pit, where its neighbours' new atoms can press on it, and its leaving relieves that strain. "], "doubts": ["In this step both of the molecule's halves form new bonds. A step in which one atom is taken and the rest escapes as a radical wasn't searched, and may be easier."], "reacting_bonds": {"mechanism_searched": "The reacting Sn atom gains F, and the Si atom from which it parts gains F.", "where_the_product's_search_began": "directly", "bonds_to_form": ["Sn49–F85", "Si48–F86"], "bonds_to_break": ["F85–F86", "Sn49–Si48"]}, "outcome": "No path for this step was found, so the barrier is unknown. The search ended thus: “The search with the potential found no path.” The product is the lowest that a separate search with the potential found, relaxed by DFT.", "values": [{"quantity": "barrier", "definition": "No path was found.", "eV": null}, {"quantity": "reaction energy", "definition": "The energy of the products apart less that of the reactants apart. It's negative where the step releases energy.", "eV": {"r²SCAN+rVV10": -5.51, "HSE06-D3(BJ)": -5.44, "rev-vdW-DF2": -5.29, "RPBE": -6.12}, "agreement": "The slab's 3 methods with dispersion agree on the sign, and span 0.22 eV, or 4% of r²SCAN+rVV10's value. RPBE, without dispersion, has the same sign as r²SCAN+rVV10.", "zero_point_term_to_add_eV": {"r²SCAN+rVV10": 0.04}}], "states": {"about": "All of these are r²SCAN+rVV10's, unless a key names another method. An atom's number is its place in the cell, and a bonded neighbour is any atom within about 1.3 times the sum of the covalent radii, which at a saddle can be a mere contact. A slab's gap and edges are those of the whole thin slab at its k-points, surface states and underside included, so they aren't the material's own. Those points omit Γ, so they can overstate even the slab's gap, and serve only to compare states. Where a molecule has no bound empty level, its LUMO is a state of its box. The dipole is the whole cell's, and is positive where its positive end is on top. Bader's charges are left out where their basins were doubtful, and on a slab with covalent bonds between like atoms, where their signs can mislead. Hirshfeld's are on another scale, and are usually several times smaller. ", "in_order": [{"state": "the surface before the step", "is": "a minimum", "lengths_Å": {"Sn49–Si48": 2.57}, "bonded_neighbours_Å": {"Si48": "Si56 2.34, Si36 2.34, Si33 2.36, Sn49 2.57", "Sn49": "F73 1.90, F83 1.95, F81 1.97, F84 2.42, Si48 2.57"}, "hirshfeld_charges_e": {"Si48": 0.0, "Sn49": 0.63}, "gap_eV": {"r²SCAN+rVV10": 1.63, "HSE06-D3(BJ)": 2.09}, "band_edges_from_the_vacuum_eV": {"r²SCAN+rVV10": {"highest_filled": -7.17, "lowest_empty": -5.54}, "HSE06-D3(BJ)": {"highest_filled": -7.54, "lowest_empty": -5.46}}, "dipole_e_Å": -1.26}, {"state": "the arriving gas", "is": "a molecule of F₂", "lengths_Å": {"F85–F86": 1.4}, "bonded_neighbours_Å": {"F85": "F86 1.40", "F86": "F85 1.40"}, "hirshfeld_charges_e": {"F85": 0.0, "F86": 0.0}, "homo_lumo_gap_eV": {"r²SCAN+rVV10": 4.66, "HSE06-D3(BJ)": 7.13}}, {"state": "the surface after the step", "is": "a minimum", "lengths_Å": {"Si48–F86": 1.61}, "bonded_neighbours_Å": {"Si48": "F86 1.61, Si56 2.34, Si33 2.35, Si36 2.40", "F86": "Si48 1.61"}, "hirshfeld_charges_e": {"Si48": 0.18, "F86": -0.18}, "gap_eV": {"r²SCAN+rVV10": 1.56, "HSE06-D3(BJ)": 2.03}, "band_edges_from_the_vacuum_eV": {"r²SCAN+rVV10": {"highest_filled": -6.84, "lowest_empty": -5.28}, "HSE06-D3(BJ)": {"highest_filled": -7.21, "lowest_empty": -5.18}}, "dipole_e_Å": -1.05}, {"state": "the leaving gas", "is": "a molecule of SnF₄", "lengths_Å": {"Sn49–F85": 1.89}, "bonded_neighbours_Å": {"Sn49": "F81 1.89, F73 1.89, F85 1.89, F83 1.89", "F85": "Sn49 1.89"}, "hirshfeld_charges_e": {"Sn49": 0.98, "F85": -0.25}, "homo_lumo_gap_eV": {"r²SCAN+rVV10": 6.32, "HSE06-D3(BJ)": 7.86}}]}, "structures": {"about": "Positions in Å of the reacting groups and the atoms that hold them, with the vacuum along +z. The minima and saddles are r²SCAN+rVV10's. The slab is periodic in its plane, so two bonded atoms may be printed a cell apart.", "the surface before the step": "Si33 -0.08 5.43 12.44; Si36 2.79 2.77 12.31; Si48 1.22 3.88 13.65; Sn49 1.59 5.30 15.77; Si56 0.41 2.08 14.91; F73 2.40 5.16 17.47; F81 1.88 7.20 15.35; F83 -0.32 5.57 16.11; F84 3.71 5.58 14.63", "the surface after the step": "Si33 -0.07 5.40 12.41; Si36 2.73 2.84 12.40; Si48 1.15 3.96 13.82; Si56 0.39 2.06 14.95; F84 3.58 5.72 14.66; F86 1.44 4.87 15.11"}, "run_times": ["r²SCAN+rVV10 relaxation in VASP, with the learned potential PET-MAD choosing the steps, 2 runs (80 atoms): 770 to 853 s each on 16 vCPUs (AMD EPYC).", "r²SCAN+rVV10 single point in VASP, after a rough start in RPBE, 17 runs (80 to 86 atoms): 209 to 553 s each on 32 vCPUs (AMD EPYC, Intel Xeon).", "search for the lowest product with the learned potential PET-MAD and D3(BJ), 3 runs (82 to 86 atoms): 185 to 311 s each on 16 vCPUs (AMD EPYC).", "r²SCAN+rVV10 relaxation of a molecule in VASP, with the learned potential PET-MAD choosing the steps, 3 runs (2 to 5 atoms): 115 to 123 s each on 8 vCPUs (AMD EPYC, Intel Xeon).", "r²SCAN+rVV10 single point of a molecule in VASP, after a rough start in RPBE, 3 runs (2 to 5 atoms): 95 to 146 s each on 8 vCPUs (AMD EPYC, Intel Xeon).", "r²SCAN+rVV10 relaxation in VASP, with the learned potential PET-MAD choosing the steps, 13 runs (81 to 86 atoms): 348 to 2,701 s each on 32 vCPUs (AMD EPYC, Intel Xeon).", "relaxations with the learned potential PET-MAD and D3(BJ) (84 atoms): 419 s on 8 vCPUs (AMD EPYC).", "search for the step's paths with the learned potential PET-MAD and D3(BJ), 2 runs (86 atoms): 940 to 5,400 s each on 16 vCPUs (AMD EPYC).", "starts for a second search with the learned potential PET-MAD and D3(BJ), 2 runs (86 atoms): 266 to 336 s each on 8 vCPUs (AMD EPYC).", "searches for saddles and their ends with a learned potential, and not DFT, 2 runs (86 atoms): 74 to 221 s each on one shared H100.", "first guesses at the step's saddles with the learned potential PET-MAD and D3(BJ) (86 atoms): 216 s on 16 vCPUs (Intel Xeon).", "relaxations with a learned potential, and not DFT (81 atoms): 16 s on one shared H100.", "checks of the proposed structures with the learned potential PET-MAD and D3(BJ) (86 atoms): 54 s on 8 vCPUs (AMD EPYC).", "rev-vdW-DF2 single point of a molecule in VASP, after a rough start in RPBE, 2 runs (2 to 5 atoms): 44 to 82 s each on 8 vCPUs (AMD EPYC).", "RPBE single point of a molecule in VASP, after a rough start in RPBE, 2 runs (2 to 5 atoms): 23 to 48 s each on 8 vCPUs (AMD EPYC, Intel Xeon).", "HSE06-D3(BJ) single point of a molecule in VASP, after a rough start in RPBE, 2 runs (2 to 5 atoms): 30 to 36 s each on 8 vCPUs (AMD EPYC, Intel Xeon).", "rev-vdW-DF2 single point in VASP, after a rough start in RPBE, 5 runs (81 to 86 atoms): 218 to 316 s each on 16 vCPUs (AMD EPYC).", "RPBE single point in VASP, after a rough start in RPBE, 5 runs (81 to 86 atoms): 184 to 271 s each on 16 vCPUs (AMD EPYC).", "HSE06-D3(BJ) single point in VASP, after a rough start in RPBE, 5 runs (81 to 86 atoms): 670 to 1,725 s each on 32 vCPUs (AMD EPYC).", "r²SCAN+rVV10 force constants by finite differences in VASP, 5 runs (81 to 86 atoms): 2,749 to 6,373 s each on 32 vCPUs (AMD EPYC, Intel Xeon).", "r²SCAN+rVV10 force constants by finite differences in VASP, 2 runs (2 to 5 atoms): 323 to 1,328 s each on 8 vCPUs (AMD EPYC, Intel Xeon).", "r²SCAN+rVV10 search for saddles and their ends in VASP, with the learned potential PET-MAD choosing the steps (86 atoms): 17,129 s on 32 vCPUs (AMD EPYC).", "search for open lines to the bond with the learned potential PET-MAD and D3(BJ) (86 atoms): 760 s on 16 vCPUs (AMD EPYC)."]}